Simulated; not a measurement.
{"formula": "HfNiSn", "space_group": "F-43m", "property": "relaxed structure and ground state", "method": {"name": "r²SCAN", "program": "ABINIT 10.8.3", "in_general": "The crystal is relaxed with density functional theory in ABINIT, a plane-wave PAW code, using r²SCAN, a meta-GGA functional, with spin. DFT starts from a learned potential's guess (PET-MAD or PET-OMat) where that lies near the starting structure, and from the starting structure too where the guess goes far. A few collinear magnetic orders are tried wherever a moment survives, and the relaxation keeps the starting symmetry unless such an order lowers it. All this is at 0 K, for perfectly ordered crystals, without zero-point energy, spin–orbit coupling, a Hubbard U or long-range dispersion forces. ABINIT's PAW files are the JTH set, which was made with PBE."}, "structure": {"cell": {"a": 6.076}, "sites": [["Hf", "4a", 0, 0, 0], ["Ni", "4c", 0.25, 0.25, 0.25], ["Sn", "4b", 0.5, 0.5, 0.5]], "relaxed_in": "r²SCAN", "starting_structure": "a calculated one from the Materials Project", "before_relaxation": {"space_group": "F-43m", "cell": {"a": 6.069}, "sites": [["Hf", "4a", 0, 0, 0], ["Ni", "4c", 0.25, 0.25, 0.25], ["Sn", "4b", 0.5, 0.5, 0.5]]}}, "values": {"volume_Å3_per_atom": 18.69, "density_g_per_cm3": 10.54, "formation_energy_eV_per_atom": -0.688, "band_gap_eV": 0.49, "least_direct_gap_eV": 1.41, "magnetic_order": "none"}, "notes_on_the_results": {"notes": ["Relaxed HfNiSn: space group F-43m, 3 atoms in the primitive cell, 18.69 Å³ per atom, 10.54 g/cm³", "Neighbours: Hf has 4 Ni at 2.63 Å and 6 Sn at 3.04 Å. Ni has 4 Hf at 2.63 Å and 4 Sn at 2.63 Å. Sn has 4 Ni at 2.63 Å and 6 Hf at 3.04 Å.", "Formation energy: −0.688 eV per atom, from hcp Hf (space group P6_3/mmc), ferromagnetic fcc Ni (space group Fm-3m) and grey Sn (space group Fd-3m).", "Magnetism: no moments survive from a start with parallel spins.", "Band gap (r²SCAN): 0.49 eV, indirect, from Γ to X. The least direct gap is 1.41 eV, at X."]}, "run_times": {"this_calculation": ["ABINIT, r²SCAN single point, 3 runs (3 atoms): from 45 s (8×8×8 k-mesh) to 66 s (5×5×5 k-mesh, spin-polarised, light settings) on 16 vCPUs, summing to 2.6 min.", "The learned potential PET-OMat, finite-difference Hessian to precondition DFT's relaxation (3 atoms): 11 s on 4 vCPUs (AMD EPYC).", "ABINIT, r²SCAN relaxation (3 atoms, 6×6×6 k-mesh, 2 steps): 55 s on 16 vCPUs (AMD EPYC).", "ABINIT, r²SCAN single point with band energies (3 atoms, 7×7×7 k-mesh, bands at 90 k-points): 66 s on 16 vCPUs (Intel Xeon).", "Together these used 75 vCPU-minutes."]}}